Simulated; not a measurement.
{"subject": "A step of wet etching: the In–O bond of In(OH)₂(H₂O)–OZn(OH)(H₂O)₂, attacked in water by H₃O⁺ (hydrolysis), with 3 further water molecules", "context": "The cluster is a free molecule that stands for one site of an oxide of In, Ga, Zn or Sn, such as IGZO or ITO, with no lattice to hold it. A metal starts with at most four neighbours here, fewer than it has in many solids, and so may react far more easily than its film. Its levels include its uptake of water, which is taken to be fast, so they aren't like for like with a nonmetal's. It can take up only the case's own few waters, which it shares with any second metal, so it may still have too few. The etchant is met in acid baths. Clusters and etchants are crossed systematically, so this needn't be a workable etch, and one step's rate isn't a film's etch rate.", "cluster_smiles": "[OH][Zn](<-[OH2])(<-[OH2])[O:2][In:1]([OH])([OH])<-[OH2]", "etchant_smiles": "[OH3+:3]", "numbered_atoms": "1 is the centre, 2 leaves it, and 3 or an atom like it attacks. Protons on N, O, S and halogens are free to move, so the names are of the starting forms.", "total_charge": 1, "method": {"search": "A learned potential (OrbMol-v2), with a correction for the solvent that we fitted to DFT, searched at random for the complexes, intermediates and saddles, with protons passing directly or by way of the other molecules. It kept only paths on which the named etchant breaks the named bond, though a water may bind the centre too, and which leave the cluster's other bonds whole. So an attack by another of the molecules, on another bond or on a capping group may be faster. It also left out structures with a further bridge to a metal, which can be much lower. Most of that search ran on a quicker network that we taught to copy the potential, which then refined the lowest. A second search tried more of the waters on each metal, and other ways of sharing them and their protons, at the minima and saddles of the likelier paths, and a third did so again at those that then seemed to decide the barrier. DFT converged those that seemed clearly lower, and ωB97M-V chose among them. B3LYP-D4 binds each of a metal's ligands about 10 kJ/mol more weakly than ωB97M-V. That, and its liking for H₃O⁺, were then allowed for in choosing those forms, the paths and the side wells. All structures are closed shells, so no path by way of radicals, or of the solid's own electrons and holes, was searched.", "structures_and_vibrations": "B3LYP-D4 in PySCF, in a C-PCM continuum of water with SMD's radii (but at least 2 Å for metals), then converged the lowest candidates, followed each saddle downhill to both its ends by relaxations in short steps, and gave the vibrations, by differences of its forces. Its basis is def2-SVP on H to F, and def2-TZVP on heavier atoms without the main groups' f functions, with diffuse functions on N, chalcogens and halogens. Every structure, vibration and energy here is from DFT or beyond. ", "energies": "Final energies are single points by PySCF, in the def2-TZVPD basis with density fitting, in SMD's continuum of water at 25 °C, with SMD18's radii for Br and I and at least 2 Å for each metal. Elements past Kr have def2's scalar-relativistic core potentials, and there is no other relativity, no spin–orbit coupling and no counterpoise correction. The second continuum is C-PCM, with 1.2 times the van der Waals radii (1.32 Å for H, and at least 2.4 Å for metals) and no surface tensions. The values in a vacuum are on the same structures. There most ions with two or more negative charges don't bind their last electrons, which only the basis holds in. CCSD(T) is a composite estimate of its basis limit in a vacuum, with ωB97M-V's solvation energy added: Hartree–Fock in quadruple zeta, MP2's correlation extrapolated from triple and quadruple zeta (both by PySCF), and Psi4's DLPNO-CCSD(T) less its local MP2 in triple zeta, with its normal cut-offs, but for a tight one on pairs and looser ones on triples. The bases are jun-cc-pV(n+d)Z for H, B to F and Al to Cl, cc-pwCVnZ for the d block, and aug-cc-pwCVnZ less its highest diffuse shell for the heavier p block, with core potentials from Cu on. The d block's outer cores and the heavier p block's d shells are correlated, and other cores are frozen. On 14 small reactions of ours, the local approximation was 0.014 eV (0.6% of their mean size) from canonical CCSD(T) on average, and at most 0.04 eV (3%), and bound every complex a little too weakly.", "charges_and_bond_orders": "Charges, Wiberg's bond orders (both in intrinsic atomic orbitals) and frontier levels are ωB97M-V's in SMD. Atoms are numbered by their lines in that point's own structure, and angles are in degrees.", "free_energies": "A free energy adds to each method's energy the zero-point and thermal terms of a rigid rotor and harmonic oscillator, with Grimme's free-rotor entropy for soft modes, at 1 mol/L. Each state is the lowest arrangement that was found for it, with no symmetry number or entropy of conformers, so values are for one bond. Changes of conformer and of hydrogen bonds, the moves of protons away from an intermediate's centre or within the reactants' and products' complexes, and a metal's uptake of water are all taken to be fast.", "barriers_and_rates": "The barrier is the largest rise in free energy along the path, from the separate reactants, their complex, or any intermediate that is reached before that rise's top. B3LYP-D4, with estimated thermal terms, judges which minima off the path are so reached. But where such a minimum seemed deep enough to raise the barrier, and its way in lay within about 30 kJ/mol of that top, ωB97M-V at 25 °C settles it for all methods. Every method's barrier is along the path that is lowest by ωB97M-V, which needn't be its own lowest. Rates are Eyring's, with no tunnelling or recrossing. The continuum is that of pure water at 25 °C at every temperature, which is a rough stand-in for a hot or concentrated bath, and its own entropy is counted in the energy. Bringing molecules together costs a gas's entropy here, so a barrier from the separate reactants probably grows too fast with temperature, by roughly 15 kJ/mol in 100 K, and these rates give no reliable activation energy."}, "known_errors": "These calculations missed their check against measurements, in every method. On 31 measured rates of molecules in water, ωB97M-V's barriers are 13 kJ/mol (17%) off on average, which is over a hundredfold in rate. It orders 49 of 53 clearly different pairs of molecules' rates rightly, but its differences are about as far off as the measured ones are large. Against 19 etch rates of Si, Ge and their compounds, each taken as one site's barrier, it's 27 kJ/mol (30%) off, and orders only 16 of 21 clear pairs rightly, so it doesn't predict selectivities. Its 22 activation energies are 30 kJ/mol (51%) too low on average. No molecule tested an oxidation, fluoride's attack on Si, or any bond of Si or Ge but Si–O, and nothing tested HfO₂, ZrO₂, a low-k film or any III–V compound but AlN. For metals, ωB97M-V's barriers are 15 kJ/mol (29%) too low on average for eight exchanges on dissolved Al and Ga. Against nine etch rates of metals' oxides they are 44 (54%) too low, and order only 8 of 14 clear pairs rightly. Water's own path also runs in such a bath, so a barrier above water's doesn't mean that this etchant slows the step. In our own tests, three new searches in place of the one, with an earlier and less thorough way of following them up, moved 102 barriers by 4 kJ/mol (6%) on average, 13 of them by over 10, and by at most 26. Converging and vibrating the structures again in a triple-zeta basis on every atom moved 21 smaller cases' barriers by 1.2 kJ/mol (1.4%) on average, and by at most 4. The forces leave out the grid's response. Adding it, on a finer grid, moved 34 structures' free energies by 0.3 kJ/mol on average (0.4% of a typical barrier), and by at most 3.", "separate_reactants": {"about": "The zero of every level is the cluster alone at 1 mol/L, and the etchant together with its waters at 1 mol/L, each in the continuum. The cluster's form has OH(In) and OH(In)(Zn) in place of the named form's O(In)(Zn) and OH₂(In), since none was found that is clearly lower by ωB97M-V. Its metal has taken up no more water there, so the other levels include any that it then binds.", "cluster": {"centre": "In6", "centre's_charge": 1.64, "centre's_neighbours": [{"atoms": "In6–O5", "group": "OH(Zn), which leaves", "length_ang": 2.133, "bond_order": 0.43, "charge": -1.03, "hydrogen_bonds_accepted": 0}, {"atoms": "In6–O7", "group": "OH", "length_ang": 2.042, "bond_order": 0.64, "charge": -0.98, "hydrogen_bonds_accepted": 0, "angle_from_the_leaving_atom": 115}, {"atoms": "In6–O8", "group": "OH", "length_ang": 2.083, "bond_order": 0.52, "charge": -0.94, "hydrogen_bonds_accepted": 1, "angle_from_the_leaving_atom": 101}, {"atoms": "In6–O9", "group": "OH", "length_ang": 2.084, "bond_order": 0.51, "charge": -0.94, "hydrogen_bonds_accepted": 1, "angle_from_the_leaving_atom": 93}], "highest_filled_eV": -10.295, "lowest_empty_eV": 0.027}, "etchant_with_its_waters": {"molecules": "H₃O⁺ + 3 H₂O", "highest_filled_eV": -12.24, "imaginary_modes_counted_as_real_per_cm": ["30i"]}}, "mechanism": "hydrolysis, in which the metal's uptake of water isn't counted as a step of its own", "lowest_path_found": [{"point": "the reactants' complex", "molecules": "InZnH₁₆O₁₀⁺ + H₂O", "free_energy_at_25_C_kJ_per_mol": {"ωB97M-V": -59.2, "PBE0-D3(BJ)": -41.4, "r²SCAN-D4": -60.1, "LC-ωPBE-D3(BJ)": -42.9, "ωB97M-V in C-PCM": -76.5}, "energy_without_thermal_terms_by_ωB97M-V_kJ_per_mol": -136.9, "centre": "In6", "centre's_charge": 1.58, "centre's_neighbours": [{"atoms": "In6–O5", "group": "OH(Zn), which leaves", "length_ang": 2.121, "bond_order": 0.44, "charge": -1.01, "hydrogen_bonds_accepted": 0}, {"atoms": "In6–O4", "group": "OH", "length_ang": 2.063, "bond_order": 0.6, "charge": -0.99, "hydrogen_bonds_accepted": 0, "angle_from_the_leaving_atom": 128}, {"atoms": "In6–O7", "group": "OH", "length_ang": 2.112, "bond_order": 0.45, "charge": -0.9, "hydrogen_bonds_accepted": 2, "angle_from_the_leaving_atom": 98}, {"atoms": "In6–O8", "group": "OH", "length_ang": 2.134, "bond_order": 0.46, "charge": -0.95, "hydrogen_bonds_accepted": 1, "angle_from_the_leaving_atom": 91}, {"atoms": "In6–O10", "group": "OH₂", "length_ang": 2.403, "bond_order": 0.22, "charge": -0.74, "hydrogen_bonds_accepted": 0, "angle_from_the_leaving_atom": 84}]}, {"point": "saddle 1", "what": "Between the two ends of its descents, In6–O5 breaks and H28 moves from O12 to O5.", "unstable_mode_per_cm": "112i", "that_mode_mostly_changes": ["O5–In6"], "free_energy_at_25_C_kJ_per_mol": {"ωB97M-V": -20.3, "PBE0-D3(BJ)": -10.8, "r²SCAN-D4": -29.3, "LC-ωPBE-D3(BJ)": -9.2, "ωB97M-V in C-PCM": -37.8}, "energy_without_thermal_terms_by_ωB97M-V_kJ_per_mol": -100.7, "centre": "In6", "centre's_charge": 1.59, "centre's_neighbours": [{"atoms": "In6–O5", "group": "OH(Zn), which leaves", "length_ang": 2.959, "bond_order": 0.1, "charge": -1.04, "hydrogen_bonds_accepted": 1}, {"atoms": "In6–O7", "group": "OH", "length_ang": 2.066, "bond_order": 0.59, "charge": -1.0, "hydrogen_bonds_accepted": 0, "angle_from_the_leaving_atom": 157}, {"atoms": "In6–O8", "group": "OH", "length_ang": 2.126, "bond_order": 0.44, "charge": -0.88, "hydrogen_bonds_accepted": 2, "angle_from_the_leaving_atom": 85}, {"atoms": "In6–O10", "group": "OH", "length_ang": 2.111, "bond_order": 0.49, "charge": -0.93, "hydrogen_bonds_accepted": 1, "angle_from_the_leaving_atom": 85}, {"atoms": "In6–O12", "group": "OH₂", "length_ang": 2.25, "bond_order": 0.29, "charge": -0.77, "hydrogen_bonds_accepted": 0, "angle_from_the_leaving_atom": 55}, {"atoms": "In6–O13", "group": "OH₂", "length_ang": 2.311, "bond_order": 0.26, "charge": -0.73, "hydrogen_bonds_accepted": 0, "angle_from_the_leaving_atom": 73}], "other_changing_bonds": [{"atoms": "O5–H28", "length_ang": 1.492, "bond_order": 0.2}, {"atoms": "O12–H28", "length_ang": 1.039, "bond_order": 0.63}]}, {"point": "the products' complex", "molecules": "ZnH₁₂O₆²⁺ + InH₆O₅⁻", "free_energy_at_25_C_kJ_per_mol": {"ωB97M-V": -47.8, "PBE0-D3(BJ)": -31.9, "r²SCAN-D4": -49.2, "LC-ωPBE-D3(BJ)": -35.2, "ωB97M-V in C-PCM": -66.4}, "energy_without_thermal_terms_by_ωB97M-V_kJ_per_mol": -105.5, "centre": "In6", "centre's_charge": 1.58, "centre's_neighbours": [{"atoms": "In6–O5", "group": "OH₂(Zn), which leaves", "length_ang": 3.731, "bond_order": 0, "charge": -0.85, "hydrogen_bonds_accepted": 0}, {"atoms": "In6–O7", "group": "OH", "length_ang": 2.134, "bond_order": 0.45, "charge": -0.94, "hydrogen_bonds_accepted": 1}, {"atoms": "In6–O8", "group": "OH₂", "length_ang": 2.433, "bond_order": 0.2, "charge": -0.73, "hydrogen_bonds_accepted": 0}, {"atoms": "In6–O9", "group": "OH", "length_ang": 2.096, "bond_order": 0.48, "charge": -0.93, "hydrogen_bonds_accepted": 1}, {"atoms": "In6–O10", "group": "OH", "length_ang": 2.073, "bond_order": 0.58, "charge": -1.0, "hydrogen_bonds_accepted": 0}, {"atoms": "In6–O12", "group": "OH", "length_ang": 2.104, "bond_order": 0.47, "charge": -0.94, "hydrogen_bonds_accepted": 1}]}], "barrier": {"at_25_C_kJ_per_mol": {"ωB97M-V": 38.8, "PBE0-D3(BJ)": 30.6, "r²SCAN-D4": 30.7, "LC-ωPBE-D3(BJ)": 33.7, "ωB97M-V in C-PCM": 38.7}, "range_over_the_methods_kJ_per_mol": 8.2, "that_range_as_percent_of_ωB97M-V's_barrier": 21, "by_ωB97M-V_it_runs": "from the reactants' complex to saddle 1", "its_parts_by_ωB97M-V_kJ_per_mol": {"energy_in_a_vacuum": 15.8, "the_continuum": 20.3, "zero_point_energy": -1.4, "thermal_enthalpy": -4.7, "minus_T_times_entropy": 8.8}, "the_same_rise_by_the_structures'_B3LYP-D4_kJ_per_mol": 33.8}, "rates": [{"celsius": 25, "barrier_by_ωB97M-V_kJ_per_mol": 38.8, "log10_of_the_rate_per_second_with_1_mol_per_L_of_etchant": {"ωB97M-V": 6.0, "PBE0-D3(BJ)": 7.4, "r²SCAN-D4": 7.4, "LC-ωPBE-D3(BJ)": 6.9, "ωB97M-V in C-PCM": 6.0}}, {"celsius": 80, "barrier_by_ωB97M-V_kJ_per_mol": 40.5, "log10_of_the_rate_per_second_with_1_mol_per_L_of_etchant": {"ωB97M-V": 6.9, "PBE0-D3(BJ)": 8.1, "r²SCAN-D4": 8.1, "LC-ωPBE-D3(BJ)": 7.6, "ωB97M-V in C-PCM": 6.9}}, {"celsius": 160, "barrier_by_ωB97M-V_kJ_per_mol": 43.1, "log10_of_the_rate_per_second_with_1_mol_per_L_of_etchant": {"ωB97M-V": 7.8, "PBE0-D3(BJ)": 8.7, "r²SCAN-D4": 8.7, "LC-ωPBE-D3(BJ)": 8.4, "ωB97M-V in C-PCM": 7.8}}], "net_reaction": {"about": "That bond's reaction with the neutral reagent, between separate molecules in the continuum with no explicit water, each at 1 mol/L but for water, which is pure. The form of [OH][Zn](<-[OH2])(<-[OH2])[O][In]([OH])([OH])<-[OH2] that is used has OH(In) and OH(In)(Zn) in place of the named form's O(In)(Zn) and OH₂(In), since none was found that is clearly lower by ωB97M-V. Against eight measured equilibria, ωB97M-V's net reactions are 28 kJ/mol (109%) too favourable for the four in which HF replaces a borate's OH, and 6 (47%) off on average for the rest.", "smiles": "O + [OH][Zn](<-[OH2])(<-[OH2])[O][In]([OH])([OH])<-[OH2] >> [OH][In]([OH])([OH])<-[OH2] + [OH][Zn]([OH])(<-[OH2])<-[OH2]", "free_energy_at_25_C_kJ_per_mol": {"ωB97M-V": 57.3, "PBE0-D3(BJ)": 64.5, "r²SCAN-D4": 64.8, "LC-ωPBE-D3(BJ)": 61.2, "CCSD(T)": 54.2, "ωB97M-V in C-PCM": 79.0}, "energy_without_thermal_terms_by_ωB97M-V_kJ_per_mol": 100.3}, "starts_in_the_search": 11704, "series": ["In(OH)₂(H₂O) bound to a metal through O, in which what changes is the group that leaves", "In(OH)₂(H₂O)–OZn(OH)(H₂O)₂ with each etchant"], "structures_ang": {"the separate cluster": ["O -0.963 1.696 3.061", "Zn -0.475 0.694 1.532", "O 1.407 -0.132 1.733", "O -1.546 -1.022 1.121", "O -0.326 1.356 -0.344", "In 0.447 -0.054 -1.745", "O 0.834 0.687 -3.608", "O 2.078 -0.802 -0.687", "O -1.106 -1.399 -1.400", "H -1.782 2.187 2.902", "H 1.758 -0.433 0.825", "H 1.451 -0.904 2.319", "H 0.118 2.216 -0.406", "H -2.498 -0.946 1.291", "H -0.008 0.839 -4.066", "H 2.913 -0.426 -1.006", "H -1.442 -1.255 0.132", "H -0.860 -2.301 -1.656"], "the reactants' complex": ["O -0.409 -1.677 1.038", "Zn -1.005 0.395 1.018", "O -2.344 -0.084 -0.599", "O 3.843 0.954 -1.551", "O 0.299 1.209 -0.326", "In 2.106 0.182 -0.749", "O 1.322 -1.772 -0.916", "O 2.598 0.093 1.326", "O -2.466 -0.232 2.488", "O 1.393 0.364 -3.036", "O 0.430 0.803 2.527", "O -0.760 -1.254 -2.464", "O -1.948 2.343 1.319", "H 0.288 -1.832 0.328", "H -1.838 -0.551 -1.316", "H -3.050 -0.695 -0.335", "H -3.264 0.318 2.547", "H 4.480 1.090 -0.833", "H 1.990 -2.468 -1.002", "H 3.369 0.648 1.519", "H -2.789 -1.137 2.348", "H -0.161 1.432 -1.149", "H 0.025 -1.897 1.877", "H 0.521 -0.095 -3.076", "H 1.229 1.277 -3.320", "H 1.334 0.536 2.128", "H 0.317 0.264 3.324", "H -1.094 -1.964 -3.033", "H -0.012 -1.645 -1.927", "H -1.520 3.023 0.775", "H -2.885 2.372 1.066"], "saddle 1": ["O 1.930 -1.259 0.240", "Zn 0.250 -1.088 1.434", "O 0.365 -2.264 3.136", "O -0.584 -2.802 0.406", "O -1.238 0.034 0.871", "In 0.103 1.821 -1.069", "O 0.312 3.421 -2.358", "O 1.024 0.041 -1.779", "O 1.222 0.508 2.444", "O 1.441 2.210 0.517", "O -0.991 -1.634 -2.013", "O -1.498 2.456 0.380", "O -1.777 0.994 -2.129", "H 1.689 -0.744 -0.608", "H -0.366 -2.890 3.269", "H 0.464 -1.786 3.976", "H -0.769 -2.499 -0.522", "H 0.036 -3.543 0.320", "H -0.228 3.270 -3.149", "H 1.602 0.226 -2.535", "H 2.695 -0.800 0.619", "H 1.321 1.227 1.721", "H 2.353 2.148 0.194", "H 0.680 0.905 3.142", "H -2.611 1.229 -1.690", "H -1.008 -2.168 -2.821", "H -0.138 -1.104 -2.038", "H -1.524 1.495 0.773", "H -1.142 3.040 1.069", "H -1.734 0.005 -2.131", "H -1.876 -0.452 0.330"], "the products' complex": ["O 1.206 -0.878 1.390", "Zn -0.130 -1.776 0.068", "O -1.796 -0.661 0.634", "O -1.435 -2.948 -1.220", "O 0.346 -0.619 -1.598", "In 0.229 2.631 0.230", "O 0.656 1.531 2.008", "O -0.455 3.802 -1.790", "O -1.715 1.853 0.166", "O 0.652 4.579 0.801", "O 1.432 -3.163 -0.551", "O 1.554 1.568 -1.012", "O -0.566 -3.247 1.613", "H 2.111 -0.883 1.043", "H -1.767 0.347 0.435", "H -2.004 -0.743 1.577", "H -1.105 -3.843 -1.399", "H -2.329 -3.072 -0.862", "H 1.393 1.933 2.490", "H -0.539 3.208 -2.553", "H 1.005 0.103 1.646", "H -2.167 2.093 -0.656", "H 0.981 4.571 1.712", "H 0.193 4.472 -2.064", "H -1.482 -3.571 1.606", "H 2.127 -2.742 -1.082", "H 1.897 -3.588 0.188", "H 1.738 2.074 -1.818", "H -0.435 -0.386 -2.121", "H -0.423 -2.907 2.511", "H 0.827 0.264 -1.393"]}, "run_times": ["search by a learned potential (OrbMol-v2) plus a model of solvation (31 atoms): 1,097 s on 32 vCPUs (Intel Xeon).", "convergence of saddles, with the descents to their ends, by B3LYP-D4 in C-PCM water, in PySCF, 2 runs (31 atoms): 764 to 960 s each on 16 vCPUs (Intel Xeon).", "relaxation of the lowest candidates by B3LYP-D4 in C-PCM water, in PySCF, 5 runs (31 atoms): 303 to 825 s each on 16 vCPUs (AMD EPYC, Intel Xeon).", "search by a learned potential (OrbMol-v2) plus a model of solvation, 8 runs (11 to 31 atoms): 84 to 834 s each on 16 vCPUs (AMD EPYC, Intel Xeon).", "vibrations by B3LYP-D4 in C-PCM water, in PySCF, 4 runs (31 atoms): 963 to 1,217 s each on 32 vCPUs (AMD EPYC, Intel Xeon).", "def2-TZVPD single points in PySCF, in four functionals in SMD water, and in ωB97M-V also in C-PCM and a vacuum, 7 runs (31 atoms): 722 to 1,154 s each on 8 vCPUs (AMD EPYC, Intel Xeon).", "relaxation of the lowest candidates by B3LYP-D4 in C-PCM water, in PySCF (18 atoms): 431 s on 8 vCPUs (AMD EPYC).", "vibrations by B3LYP-D4 in C-PCM water, in PySCF (18 atoms): 409 s on 16 vCPUs (AMD EPYC).", "relaxation of the lowest candidates by B3LYP-D4 in C-PCM water, in PySCF, 4 runs (3 to 13 atoms): 17 to 191 s each on 4 vCPUs (AMD EPYC, Intel Xeon).", "vibrations by B3LYP-D4 in C-PCM water, in PySCF, 4 runs (3 to 13 atoms): 7 to 200 s each on 4 vCPUs (AMD EPYC, Intel Xeon).", "search by a learned potential (OrbMol-v2) plus a model of solvation, 2 runs (3 to 10 atoms): 10 to 211 s each on 4 vCPUs (AMD EPYC).", "def2-TZVPD single points in PySCF, in four functionals in SMD water, and in ωB97M-V also in C-PCM and a vacuum, 5 runs (3 to 18 atoms): 18 to 536 s each on 4 vCPUs (AMD EPYC)."]}